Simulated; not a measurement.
{"material": "amorphous SiO₂/largely crystalline HfO₂ with an oxide layer of 50% Ca and 50% Ta", "family": "dipole layers between amorphous silica and largely crystalline hafnia", "design": {"dopant": "Ta", "codopant": "Ca", "share": 50}, "added_cations_1e14_per_cm2": {"Ca": 3.63, "Ta": 3.63}, "method": "Learned potentials made this structure. NEP89 quenched the two films, and PET-MAD relaxed them, and then, with every mass set to 25 u, melted the middle of the stack at 5000 K, held it at 3200 K for 4.5 ps, cooled it to 1400 K in 9 ps and then to 100 K, and relaxed it. r²SCAN at 500 eV (PAW, Γ point, dipole correction) then relaxed it for up to 12 steps, towards 0.12 eV/Å. Atoms tagged 0 stayed where the potentials put them, and those tagged 2 moved as one body. The undoped stacks' and crystalline oxides' values were calculated beforehand in the DFT code, with the same PAW files. A threshold shift is the vacuum step of a blank, which is the same stack with a layer of HfO₂, less this stack's.", "check_against_measurements": "This method missed its check: for six elements, differences between mean shifts were 0.32 V off, where 0.25 was allowed and predicting no change gives 0.44. That supports a large change's direction, and not its size. The other quantities are unchecked. No measured shift was compared for Ca.", "limits": "There is no silicon channel, gate metal or fixed charge, and the layer was put at the interface by hand. The potentials have no explicit long-range electrostatics. PET-MAD's energies favour large dipoles more than r²SCAN's do, so it probably exaggerates differences between layers. The slab's free faces can set its gap. The melt's height is fixed by an assumed volume for each oxide, which the added thickness mostly repeats.", "note": "This is one small glass. Its step scatters from glass to glass by 0.6 to 1.2 V, depending on the layer, so only the mean of many is a prediction. A state's shares are as the DFT code divides it among the atoms, and another division would give other shares.", "zero_of_the_shifts": "The blank only adds HfO₂ to HfO₂, which should shift nothing, yet its vacuum step lies 0.26 ± 0.05 V from that of the stack with no layer, for an unknown cause. So the zero of these shifts is unsure by about that much, and those from the blank were mostly more negative than the measured ones.", "threshold_shift_of_all_cells_V": {"mean": -0.554, "standard_error": 0.076, "cells": 128, "mean_from_the_stack_with_no_layer": -0.289}, "r2SCAN": {"vacuum_step_hafnia_less_silica_eV": -1.331, "slab_gap_eV": 3.166, "highest_filled_state_shares": {"Si": 0.02, "O": 0.93, "Hf": 0.0, "Ta": 0.01, "Ca": 0.03}, "lowest_empty_state_shares": {"Si": 0.01, "O": 0.35, "Hf": 0.02, "Ta": 0.59, "Ca": 0.02}, "threshold_shift_V": -0.586, "largest_force_left_eV_per_angstrom": 0.064, "dopants": {"Ca": {"effective_coordination_number": 4.5, "oxygen_bond_angstrom": 2.32, "share_of_its_oxygens_on_Si": 0.6, "share_of_its_oxygens_on_Hf": 0.3}, "Ta": {"effective_coordination_number": 4.99, "oxygen_bond_angstrom": 1.945, "share_of_its_oxygens_on_Si": 0.29, "share_of_its_oxygens_on_Hf": 0.47}}, "Si_O_Si_bridges": 44, "oxygens_on_one_Si": 9, "O_O_bonds": 0}, "structure_from_the_learned_potentials": {"cell_angstrom": [10.5, 10.5, 29.0], "elements": "Si Si O O Si O Si O O O O O Si O O O Si O O O O Si O O Si O O O O O Si O O O O O O Si O O Si O O O Si O O O O O O Si O Si O O O Si O Si Si O Si Si Si Si Si O Si O Si O O O O Hf O Hf O O Hf O O Hf Hf Hf O Hf Hf O Hf O O O O O O O O Hf Hf O O O Hf Hf O Hf O O O O O Hf O O Hf Hf O O O Hf O O O O O Hf O O O Hf Hf O O O O Hf Hf Hf O O O O O O O Ta Ca O Ta O Ca O Ta O Ca O O O Ta Ca O O O O", "tags": "1110110010101001010011110011100110001110111001110010000001111010000001102221222211111211211112222121222122122211211222111121112111222122112121211111111111111111111111", "positions_angstrom": [[0.706, 7.802, 10.409], [9.623, 4.05, 11.424], [9.602, 7.749, 9.873], [8.092, 8.083, 7.685], [0.125, 2.565, 9.0], [6.865, 6.937, 16.817], [3.524, 4.917, 7.71], [3.116, 3.634, 6.766], [1.651, 8.83, 9.528], [4.098, 6.416, 5.219], [4.074, 2.681, 11.289], [0.769, 2.7, 5.79], [0.422, 8.43, 13.485], [2.774, 8.664, 6.189], [2.64, 6.227, 7.352], [7.551, 1.546, 9.69], [5.498, 5.743, 5.851], [0.146, 3.763, 10.145], [1.29, 6.825, 5.263], [4.812, 10.078, 5.783], [4.211, 8.217, 10.01], [4.774, 3.356, 9.957], [1.243, 6.334, 10.438], [3.244, 0.155, 10.653], [6.309, 0.128, 5.977], [5.06, 5.32, 7.358], [5.223, 8.154, 12.43], [4.139, 5.91, 11.51], [3.605, 4.324, 9.254], [6.863, 2.955, 7.42], [2.055, 2.389, 6.746], [5.106, 2.09, 9.022], [0.594, 6.874, 13.982], [10.346, 6.828, 7.604], [1.585, 2.335, 8.304], [8.13, 5.674, 8.698], [4.378, 3.738, 16.14], [8.49, 10.392, 13.426], [4.919, 0.381, 12.62], [6.619, 6.899, 5.795], [8.727, 1.313, 10.773], [10.07, 1.272, 9.808], [6.487, 6.785, 10.635], [3.594, 10.123, 8.218], [2.75, 7.057, 5.958], [8.443, 5.186, 11.212], [6.174, 4.207, 10.088], [7.058, 9.398, 13.416], [6.418, 1.572, 5.218], [9.166, 7.465, 5.363], [8.382, 0.093, 11.727], [3.431, 10.082, 6.612], [10.021, 4.987, 5.852], [7.791, 7.989, 6.078], [2.642, 0.963, 6.248], [6.151, 4.342, 5.244], [6.517, 0.387, 7.562], [4.89, 7.233, 11.136], [0.651, 8.488, 11.888], [3.164, 9.415, 9.622], [3.683, 1.113, 11.869], [9.66, 3.036, 7.773], [7.239, 5.432, 10.09], [9.029, 7.041, 8.524], [10.364, 6.546, 5.993], [6.956, 3.012, 5.787], [6.589, 1.735, 8.448], [8.534, 3.008, 5.391], [9.867, 3.431, 6.198], [8.831, 2.676, 11.671], [5.429, 9.5, 13.396], [7.341, 9.453, 5.524], [5.958, 7.443, 23.776], [8.35, 9.192, 21.769], [3.151, 0.442, 23.724], [5.554, 7.593, 18.247], [5.629, 2.193, 21.965], [9.767, 0.439, 22.254], [5.958, 0.443, 23.776], [3.101, 9.194, 21.767], [0.205, 7.459, 18.339], [7.207, 4.304, 16.704], [9.464, 3.906, 20.131], [2.939, 2.318, 19.643], [0.222, 4.066, 18.404], [7.102, 9.192, 23.354], [4.19, 3.966, 20.092], [8.172, 2.159, 19.618], [4.516, 7.443, 22.25], [7.99, 0.924, 14.542], [2.826, 9.172, 19.589], [1.833, 2.928, 17.587], [4.735, 9.282, 14.795], [5.629, 5.692, 21.964], [3.1, 2.194, 21.767], [0.709, 0.439, 23.78], [3.1, 5.696, 21.767], [1.756, 7.462, 19.866], [8.399, 3.943, 23.728], [5.579, 3.82, 17.82], [1.854, 5.69, 23.354], [5.958, 3.944, 23.778], [0.379, 9.191, 21.966], [9.471, 9.235, 18.17], [7.103, 5.692, 23.355], [1.854, 2.19, 23.354], [6.938, 7.302, 19.681], [7.103, 2.191, 23.355], [0.708, 3.94, 23.782], [3.149, 3.942, 23.722], [9.483, 7.458, 20.081], [4.257, 7.52, 20.023], [8.35, 2.194, 21.77], [8.011, 5.609, 19.813], [2.393, 1.35, 12.803], [3.15, 7.443, 23.726], [9.766, 7.44, 22.255], [4.517, 3.943, 22.25], [4.362, 2.107, 18.203], [6.722, 9.332, 18.19], [9.654, 2.209, 18.133], [2.955, 5.706, 19.598], [0.378, 5.69, 21.968], [0.983, 2.926, 14.609], [9.837, 7.129, 16.51], [8.631, 5.777, 14.434], [0.378, 2.191, 21.969], [5.58, 0.453, 18.616], [6.887, 1.915, 17.933], [4.207, 0.399, 20.146], [0.71, 7.44, 23.779], [1.855, 9.189, 23.353], [9.766, 3.94, 22.255], [2.904, 1.366, 15.451], [8.399, 7.443, 23.729], [8.399, 0.441, 23.727], [9.478, 0.452, 20.053], [8.14, 9.222, 19.667], [4.518, 0.444, 22.251], [0.21, 0.313, 18.078], [5.628, 9.193, 21.964], [1.409, 5.737, 18.11], [8.35, 5.694, 21.769], [1.458, 9.441, 14.244], [1.769, 0.604, 19.371], [4.59, 5.705, 18.178], [0.414, 0.645, 16.131], [8.37, 5.919, 16.304], [2.315, 4.785, 11.324], [1.498, 9.044, 17.892], [0.307, 5.042, 14.533], [10.102, 0.728, 13.336], [2.999, 9.557, 15.977], [0.093, 4.487, 12.651], [2.636, 3.161, 15.904], [6.914, 3.984, 19.514], [7.803, 7.342, 12.806], [9.35, 8.88, 13.688], [1.659, 3.931, 19.874], [4.207, 9.251, 18.024], [1.119, 0.987, 14.271], [8.414, 2.33, 16.058], [9.209, 5.566, 18.246], [6.957, 0.5, 20.076], [2.06, 4.988, 15.183], [9.945, 4.362, 16.144]]}, "structure_after_r2SCAN": {"cell_angstrom": [10.5, 10.5, 29.0], "elements": "Si Si O O Si O Si O O O O O Si O O O Si O O O O Si O O Si O O O O O Si O O O O O O Si O O Si O O O Si O O O O O O Si O Si O O O Si O Si Si O Si Si Si Si Si O Si O Si O O O O Hf O Hf O O Hf O O Hf Hf Hf O Hf Hf O Hf O O O O O O O O Hf Hf O O O Hf Hf O Hf O O O O O Hf O O Hf Hf O O O Hf O O O O O Hf O O O Hf Hf O O O O Hf Hf Hf O O O O O O O Ta Ca O Ta O Ca O Ta O Ca O O O Ta Ca O O O O", "tags": "1110110010101001010011110011100110001110111001110010000001111010000001102221222211111211211112222121222122122211211222111121112111222122112121211111111111111111111111", "positions_angstrom": [[0.68, 7.943, 10.4], [9.632, 4.202, 11.35], [9.574, 7.788, 9.871], [8.092, 8.083, 7.685], [0.142, 2.622, 8.997], [7.001, 7.436, 16.595], [3.524, 4.917, 7.71], [3.116, 3.634, 6.766], [1.63, 8.897, 9.458], [4.098, 6.416, 5.219], [4.149, 2.727, 11.275], [0.769, 2.7, 5.79], [0.458, 8.763, 13.39], [2.774, 8.664, 6.189], [2.64, 6.227, 7.352], [7.568, 1.591, 9.674], [5.498, 5.743, 5.851], [0.162, 3.878, 10.082], [1.29, 6.825, 5.263], [4.812, 10.078, 5.783], [4.177, 8.259, 10.011], [4.797, 3.383, 9.932], [1.235, 6.493, 10.561], [3.24, 0.195, 10.648], [6.309, 0.128, 5.977], [5.06, 5.32, 7.358], [5.399, 8.271, 12.331], [4.175, 6.003, 11.545], [3.609, 4.35, 9.259], [6.863, 2.955, 7.42], [2.055, 2.389, 6.746], [5.104, 2.11, 9.0], [0.752, 7.205, 13.779], [10.346, 6.828, 7.604], [1.585, 2.335, 8.304], [8.13, 5.674, 8.698], [4.522, 4.128, 15.792], [8.485, 10.626, 13.431], [4.911, 0.447, 12.619], [6.619, 6.899, 5.795], [8.744, 1.43, 10.767], [10.104, 1.351, 9.843], [6.467, 6.853, 10.517], [3.594, 10.123, 8.218], [2.75, 7.057, 5.958], [8.43, 5.31, 11.177], [6.18, 4.24, 10.077], [7.101, 9.575, 13.456], [6.418, 1.572, 5.218], [9.166, 7.465, 5.363], [8.371, 0.22, 11.725], [3.431, 10.082, 6.612], [10.021, 4.987, 5.852], [7.791, 7.989, 6.078], [2.642, 0.963, 6.248], [6.151, 4.342, 5.244], [6.517, 0.387, 7.562], [4.921, 7.308, 11.112], [0.564, 8.812, 11.775], [3.146, 9.457, 9.617], [3.707, 1.185, 11.828], [9.66, 3.036, 7.773], [7.217, 5.478, 10.064], [9.029, 7.041, 8.524], [10.364, 6.546, 5.993], [6.956, 3.012, 5.787], [6.589, 1.735, 8.448], [8.534, 3.008, 5.391], [9.867, 3.431, 6.198], [8.828, 2.832, 11.599], [5.484, 9.577, 13.364], [7.341, 9.453, 5.524], [5.986, 7.986, 23.493], [8.378, 9.735, 21.485], [3.178, 0.986, 23.44], [5.605, 8.122, 17.935], [5.656, 2.736, 21.682], [9.795, 0.982, 21.971], [5.985, 0.986, 23.493], [3.128, 9.737, 21.483], [0.258, 7.981, 18.088], [7.313, 4.799, 16.416], [9.495, 4.459, 19.865], [2.988, 2.865, 19.367], [0.29, 4.586, 18.164], [7.129, 9.735, 23.07], [4.229, 4.512, 19.823], [8.196, 2.715, 19.34], [4.544, 7.986, 21.966], [7.951, 1.206, 14.476], [2.875, 9.714, 19.327], [1.924, 3.431, 17.379], [4.77, 9.284, 14.738], [5.656, 6.235, 21.681], [3.128, 2.737, 21.484], [0.736, 0.983, 23.496], [3.128, 6.239, 21.484], [1.796, 8.004, 19.603], [8.426, 4.487, 23.445], [5.66, 4.349, 17.487], [1.881, 6.233, 23.071], [5.985, 4.487, 23.494], [0.406, 9.734, 21.683], [9.502, 9.735, 17.912], [7.13, 6.235, 23.071], [1.881, 2.734, 23.071], [6.963, 7.839, 19.394], [7.13, 2.735, 23.071], [0.736, 4.484, 23.499], [3.176, 4.486, 23.439], [9.506, 7.974, 19.811], [4.3, 8.04, 19.73], [8.377, 2.737, 21.486], [8.054, 6.156, 19.53], [2.404, 1.54, 12.691], [3.177, 7.986, 23.442], [9.793, 7.984, 21.971], [4.544, 4.487, 21.967], [4.423, 2.659, 17.932], [6.76, 9.863, 17.9], [9.704, 2.746, 17.909], [3.015, 6.243, 19.318], [0.405, 6.234, 21.684], [1.178, 3.315, 14.374], [9.978, 7.601, 16.23], [8.772, 6.197, 14.194], [0.405, 2.734, 21.686], [5.624, 0.988, 18.327], [6.946, 2.445, 17.647], [4.261, 0.941, 19.863], [0.737, 7.984, 23.496], [1.882, 9.732, 23.07], [9.793, 4.483, 21.972], [2.92, 1.678, 15.348], [8.426, 7.986, 23.446], [8.427, 0.984, 23.444], [9.515, 0.976, 19.772], [8.156, 9.737, 19.384], [4.545, 0.987, 21.968], [0.231, 0.826, 17.906], [5.656, 9.737, 21.68], [1.476, 6.263, 17.865], [8.377, 6.238, 21.486], [1.471, 9.797, 14.137], [1.813, 1.137, 19.154], [4.658, 6.22, 17.867], [0.328, 1.181, 15.947], [8.478, 6.413, 16.048], [2.351, 4.895, 11.301], [1.529, 9.593, 17.651], [0.426, 5.407, 14.356], [10.079, 1.055, 13.256], [3.037, 9.879, 15.786], [0.097, 4.702, 12.545], [2.77, 3.529, 15.698], [6.963, 4.529, 19.213], [7.95, 7.688, 12.487], [9.404, 9.177, 13.682], [1.699, 4.463, 19.636], [4.248, 9.778, 17.772], [1.11, 1.344, 14.151], [8.472, 2.761, 15.819], [9.283, 6.091, 17.981], [6.997, 1.039, 19.784], [2.164, 5.36, 15.06], [10.047, 4.792, 15.949]]}, "run_times": ["melt and quench of 2 cells with the learned potential PET-MAD, 64 runs (166 atoms): 2,098 to 5,606 s each on 4 vCPUs (AMD EPYC, Intel Xeon).", "r²SCAN relaxation, 128 runs (166 atoms): 123 to 838 s each on 16 vCPUs (AMD EPYC, Intel Xeon).", "HSE06 single point, 4 runs (166 atoms): 647 to 908 s each on 16 vCPUs (AMD EPYC, Intel Xeon)."]}